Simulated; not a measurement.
{"formula": "KNa3Au2As2", "space_group": "Pm", "property": "orbital make-up of the electronic states", "method": {"name": "r²SCAN, with Löwdin's projections of the states", "program": "our DFT code", "known_error": "In our tests on 61 crystals, our DFT code and VASP agreed within 0.05 eV on a centre and 1 point on a share nine times in ten, but another choice of orbitals often changes a share by 10 to 60% of itself, and typically moves a centre by 0.1 eV, or by 0.3 for an early metal's d and 0.7 for a metal's p."}, "notes": ["Our DFT code projects the states on free atoms' orbitals, made orthogonal by Löwdin's method, and our own script averages over energy, so counts and shares are approximate.", "A shell's centre is the mean energy of the middle 80% of its filled states, over all its element's atoms, and its marks are the means around their 10% and 90% points. Its count includes its share of the bonds, so a formally empty shell has one too.", "Energies are from the valence-band top, and states are counted down to −12 eV, or −17 for K 3p, As 4s and As 4p. A shell may have gaps between its marks, so its centre is a mean and needn't be a level. Weight in a distant band can pull a mark far out, and the centre too.", "The shares of the highest filled and the lowest empty state are means over any states that are degenerate with them. Those within 0.3 eV can differ, since a flatter band nearby can outweigh that state.", "These states are calculated without spin–orbit coupling, which would split Au 5d.", "The remaining notes are on the crystal's structure and ground state.", "With spin–orbit coupling a gap in r²SCAN is usually too narrow, so it needn't be nearer the real one than the gap without."], "caution": "Some of these results are doubtful; see the notes after them.", "values": {"filled_shells": {"K 3p": {"electrons_per_atom": 6.0, "centre_eV": -14.3, "lower_mark_eV": -14.3, "upper_mark_eV": -14.3}, "Au 5d": {"electrons_per_atom": 9.7, "centre_eV": -4.01, "lower_mark_eV": -5.1, "upper_mark_eV": -2.7}, "As 4s": {"electrons_per_atom": 1.8, "centre_eV": -10.14, "lower_mark_eV": -10.9, "upper_mark_eV": -5.8}, "As 4p": {"electrons_per_atom": 4.4, "centre_eV": -1.78, "lower_mark_eV": -4.7, "upper_mark_eV": -0.4}}, "shares_within_0.3_eV_of_the_valence_band_top_percent": {"As 4p": 64, "Au 5d": 22, "the rest": 14}, "shares_within_0.3_eV_of_the_conduction_band_bottom_percent": {"As 4p": 8, "Au 5d": 2, "As 4s": 2, "the rest": 88}, "shares_of_the_highest_filled_state_percent": {"As 4p": 81, "Au 5d": 12, "the rest": 6}, "shares_of_the_lowest_empty_state_percent": {"As 4p": 3, "As 4s": 2, "Au 5d": 1, "the rest": 94}}, "structure": {"cell": {"a": 5.703, "b": 5.851, "c": 6.001, "beta": 103.28}, "sites": [["K", "1a", 0, 0, 0], ["Na", "1a", 0.3561, 0, 0.6517], ["Na", "1b", 0.0693, 0.5, 0.3382], ["Na", "1b", 0.7004, 0.5, 0.6774], ["Au", "2c", 0.5371, 0.2531, 0.1694], ["As", "1a", 0.7951, 0, 0.4618], ["As", "1b", 0.2611, 0.5, 0.8786]], "relaxed_in": "r²SCAN", "starting_structure": "a calculated one from the Open Quantum Materials Database"}, "ground_state": {"method": "r²SCAN", "program": "our DFT code", "energy_above_hull_meV_per_atom": 26, "magnetic_order": "none"}, "notes_on_the_results": {"notes": ["The highest energy at which K 3p holds most of the states is −14.27 eV, and the next band begins 3.10 eV above that.", "The rest of the states lies in shells that aren't named, such as most elements' outer s, or in no orbital, as between the atoms. At the conduction-band bottom it is so large that the named shells are a poor description. Most metals' empty p shells aren't projected on, so their neighbours' counts and shares take in part of that weight.", "The remaining notes are on the crystal's structure and ground state.", "At its size, the gap in r²SCAN is typically 20 to 40% too narrow, by our tests, and can be under half the real one."]}, "run_times": {"this_property": ["Our DFT code, r²SCAN single point with density of states (8 atoms, 150 k-points, 10×10×10 k-mesh for the density of states): 52 s on 16 vCPUs (Intel Xeon)."]}}